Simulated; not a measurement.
{"step": "Ru(EtCp)2* + O* → Ru(cyclo[C(CHCH3)CHCHCHCH])(EtCp)* + OH*", "abbreviations": {"EtCp": "ethylcyclopentadienyl, C7H9"}, "face": "Ru(10-11)", "about": "Part of a network of reactions for the thermal atomic layer deposition of Ru on itself. The slab was cut from the crystal at rev-vdW-DF2's lattice (a = 2.711, c = 4.276 Å), and is 6.5 Å thick, with its lowest 50% of atoms held. In rev-vdW-DF2 its surface energy is 10% above that of the lowest face that was tried, (0001). In rev-vdW-DF2's tests of this slab with Cl, CO and an adatom, a finer k-mesh than the energies' moved an energy of adsorption by up to 0.02 eV (1.0%), a wider cell (where the site was the same) by 0.008 eV (0.4%), and more held layers by 0.09 eV (4.8%), where the percentages are of those energies' mean size.", "method": "Plane-wave PAW DFT in our DFT code. rev-vdW-DF2 made the structures and vibrations, from starts that learned potentials proposed, and r²SCAN+rVV10, optB88-vdW and RPBE are single points on those structures. optB88-vdW is close kin to rev-vdW-DF2, so their agreement shows little, and RPBE has no dispersion, so it binds large fragments too weakly. A star marks what is adsorbed. Each fragment is alone in its cell on a clean face, where a film that grows is crowded and rough. Energies are electronic, with no zero-point energy unless they say so. The slab is Ru96, with its lowest 48 atoms held, in a cell of 1.59 nm² by 25 Å, with a dipole correction. Its k-mesh is 2×2 shifted for structures and 2×2 shifted for energies, which are extrapolated from a Gaussian smearing of 0.2 eV. Each energy had a search for lower electronic states. rev-vdW-DF2's also tested for a magnet, and the other methods have spin only where it found one. Wavenumbers are with the slab held still, so by the reduced mass the stretch of a bond to one of its atoms is too low, by up to about half where that atom is much the lighter. Reactants and products are each at their lowest found, and apart, from runs that aren't among those timed here. For a metal complex that any cycle doses, a whole silane, H2, O2, O3 and N2O, that is only among the forms in which it lands from the gas. Atoms count as bonded within 1.22 times the sum of their covalent radii plus 0.1 Å, and hollows of different stacking aren't told apart.", "search": "The learned potential PET-MAD began 18 scans and 40 guesses with the bonds half made, and refined the lowest, which it also tried at 24 other places. Another learned potential climbed from 32 copies of the lowest tops. DFT tried 3 of the lowest paths, and a lower one may exist. Moves between sites and conformers are taken to be faster than the step. One calculator jumped between all these structures, which is the likely cause of any warning on its trajectory's energy.", "known_errors": ["Against 15 barriers of small molecules on Ru, Rh, Ir and NiAl, derived from measurements (three are those of functionals that match molecular beams, one of them RPBE), the mean absolute error was 0.41 eV (46% of the mean size) in rev-vdW-DF2, 0.50 (55%) in r²SCAN+rVV10, 0.35 (39%) in optB88-vdW and 0.16 (18%) in RPBE. On average rev-vdW-DF2 put the 7 from the gas 0.56 eV (77%) too low, the 5 splittings on the surface 0.29 eV (31%) too low and the 3 recombinations 0.28 eV (22%) too high. In rev-vdW-DF2, 29 differences between them of over 0.2 eV (0.87 on average) were 58% off, and 86% had the right sign. So rev-vdW-DF2 missed our pass mark (0.2 eV and 25%, with differences under 50% off and 85% right in sign). RPBE met it. Trends between faces are barely tested. No measured case had a halogen, a precursor or a large ligand, or was on Mo or a silicide.", "In all 26 whole reactions that were checked against tabulated enthalpies (of metal halides, carbonyls and RuO₄), all four methods put the way from the gaseous precursor to the film too far uphill, by a mean 1.6 to 1.9 eV a molecule (47% to 57% of the mean size). Their spread doesn't show this error, and how it's shared among the steps is unknown.", "A random 162 steps were searched again on PET-MAD alone, about three times as hard and from another seed. In rev-vdW-DF2 its top was over 0.1 eV lower (about 14% of a typical barrier) in 24, and that much higher in 11. Only 10 of the lower ones were converged saddles that lead to the products, and those were at most 0.5 eV lower.", "As a test of the program alone, VASP made r²SCAN+rVV10 single points on the same structures for 1099 steps of smaller fragments without spin. Its barriers differed from our DFT code's by a mean 0.004 eV (0.6% of their mean size), and by at most 0.03."], "outcome": "The top is a saddle that was converged on DFT's forces, with a negative curvature along its mode. DFT relaxations from its two sides gave the structures before and after it. Those could stop at 0.05 eV/Å, so either may be a shelf and no true minimum.", "top_above_the_reactants_eV": {"rev-vdW-DF2": 1.57, "r²SCAN+rVV10": 1.59, "optB88-vdW": 1.57, "RPBE": 1.74, "range": "0.17 eV, 11% of their mean size (0.02 eV without RPBE)"}, "reaction_energy_eV": {"rev-vdW-DF2": -2.36, "r²SCAN+rVV10": -2.6, "optB88-vdW": -2.22, "RPBE": -1.0, "range": "1.60 eV, 78% of their mean size (0.38 eV without RPBE)", "signs": "agree"}, "rates": {"about": "By transition-state theory, at kT/h over the highest in free energy of the top and the two sides, with no tunnelling, diffusion or count of equivalent paths. Where two fragments meet, a constant is per site, and is to be multiplied by both coverages. The adsorbate's atoms vibrate harmonically on a rigid slab, with imaginary modes and those under 50 cm⁻¹ raised to that, which understates the entropy of what is loosely bound.", "°C": [200, 300, 400], "forward": {"rev-vdW-DF2_zero_point_change_to_the_top_eV": -0.13, "rev-vdW-DF2_prefactor_over_the_top_at_300_°C_per_s": "8.8e+12", "log10_rate_constant_per_s": {"rev-vdW-DF2": [-2.5, 0.3, 2.2], "r²SCAN+rVV10": [-2.6, 0.2, 2.1], "optB88-vdW": [-2.4, 0.3, 2.3], "RPBE": [-4.2, -1.2, 1.0], "range": [1.8, 1.5, 1.3], "range_without_RPBE": [0.2, 0.1, 0.2]}}, "backward": {"rev-vdW-DF2_zero_point_change_to_the_top_eV": -0.05, "rev-vdW-DF2_prefactor_over_the_top_at_300_°C_per_s": "1.3e+14", "log10_rate_constant_per_s": {"rev-vdW-DF2": [-27.3, -20.1, -15.0], "r²SCAN+rVV10": [-30.1, -22.4, -16.9], "optB88-vdW": [-25.8, -18.8, -13.9], "RPBE": [-14.7, -9.6, -6.1], "range": [15.4, 12.8, 10.8], "range_without_RPBE": [4.3, 3.6, 3.0]}}}, "in_rev-vdW-DF2": {"apart": {"Ru(EtCp)2*": "C to 1 Ru (×2); C to 2 Ru (×2)", "O*": "O to 3 Ru", "Ru(cyclo[C(CHCH3)CHCHCHCH])(EtCp)*": "Ru to 5 Ru; C to 1 Ru (×7); C to 2 Ru", "OH*": "O to 3 Ru"}, "along_the_path": {"before": {"eV_against_the_top_on_the_structures_mesh": -1.33, "parting_C22–H24_Å": 1.11, "forming_H24–O34_Å": 2.34, "bonded": "C to 1 Ru (×2); C to 2 Ru (×2); H to 1 Ru; O to 4 Ru"}, "top": {"eV_against_the_top_on_the_structures_mesh": 0.0, "parting_C22–H24_Å": 1.74, "forming_H24–O34_Å": 1.04, "bonded": "C to 1 Ru (×2); C to 2 Ru (×2); O to 3 Ru"}, "after": {"eV_against_the_top_on_the_structures_mesh": 0.0, "parting_C22–H24_Å": 1.93, "forming_H24–O34_Å": 1.01, "bonded": "C to 1 Ru (×2); C to 2 Ru (×2); O to 3 Ru"}}, "at_the_top": {"bonds_to_the_slab_Å": {"C26–Ru(s)": [2.23], "C28–Ru(s)": [2.23, 2.37], "C30–Ru(s)": [2.23, 2.42], "C32–Ru(s)": [2.23], "O34–Ru(s)": [2.13, 2.29, 2.3]}, "own_bonds_Å": {"C2–C6": 1.53, "Ru1–C9": 2.16, "C6–C9": 1.5, "Ru1–C10": 2.16, "C9–C10": 1.44, "Ru1–C12": 2.16, "C10–C12": 1.43, "Ru1–C14": 2.16, "C12–C14": 1.44, "Ru1–C16": 2.15, "C9–C16": 1.44, "C14–C16": 1.43, "C18–C22": 1.5, "Ru1–C25": 2.27, "C22–C25": 1.4, "Ru1–C26": 2.29, "C25–C26": 1.48, "Ru1–C28": 2.27, "C26–C28": 1.5, "Ru1–C30": 2.25, "C28–C30": 1.5, "Ru1–C32": 2.28, "C25–C32": 1.48, "C30–C32": 1.51}, "bader_charge_e": -0.84, "bader_charges_e": {"Ru1": 0.65, "C2": 0.01, "C6": 0.07, "C9": -0.08, "C10": -0.1, "C12": -0.1, "C14": -0.09, "C16": -0.11, "C18": 0.03, "C22": -0.09, "C25": -0.08, "C26": -0.21, "C28": -0.27, "C30": -0.28, "C32": -0.21, "O34": -1.05}, "work_function_eV": {"clean": 5.2, "with_it": 3.86}, "d_band_centre_of_the_bonded_atoms_when_clean_eV": -1.38, "largest_move_of_a_slab_atom_Å": 0.1, "wavenumbers_cm-1": "95i 38 43 50 66 81 93 107 112 120 140 159 176 187 197 216 233 245 271 328 348 366 384 393 400 423 452 456 490 555 568 579 591 615 649 700 741 751 757 801 807 812 817 844 849 853 861 869 874 885 906 942 958 964 975 1001 1007 1027 1036 1042 1046 1053 1119 1136 1171 1186 1195 1212 1222 1239 1295 1309 1336 1344 1359 1361 1376 1416 1419 1426 1431 1437 1447 1459 2258 2631 2699 2823 2873 2904 2917 2932 2973 3010 3012 3030 3101 3109 3122 3129 3135 3145", "structure_Å": "Ru1 0.00 0.00 3.81; C2 2.91 -2.54 3.32; H3 2.65 -1.87 2.47; H4 3.73 -2.05 3.87; H5 3.30 -3.48 2.90; C6 1.69 -2.80 4.20; H7 1.98 -3.49 5.01; H8 0.92 -3.33 3.62; C9 1.09 -1.58 4.82; C10 1.73 -0.31 5.07; H11 2.74 -0.04 4.78; C12 0.79 0.55 5.74; H13 0.98 1.57 6.06; C14 -0.43 -0.18 5.92; H15 -1.34 0.20 6.38; C16 -0.25 -1.48 5.35; H17 -1.00 -2.27 5.31; C18 -3.70 1.81 3.74; H19 -4.31 2.65 4.10; H20 -3.68 1.05 4.55; H21 -4.23 1.35 2.89; C22 -2.32 2.25 3.36; H23 -1.88 3.11 3.86; H24 -2.61 3.37 2.06; C25 -1.43 1.38 2.71; C26 -0.05 1.71 2.29; H27 0.50 2.56 2.69; C28 0.58 0.50 1.68; H29 1.68 0.28 1.81; C30 -0.44 -0.60 1.69; H31 -0.14 -1.67 1.85; C32 -1.70 -0.02 2.29; H33 -2.52 -0.61 2.70; O34 -2.75 3.85 1.14; Ru(s) -0.10 1.91 0.08; Ru(s) 1.92 0.18 -0.25; Ru(s) 0.13 -1.92 -0.26; Ru(s) -1.92 -0.20 0.08; Ru(s) -2.76 2.27 -0.30; Ru(s) -1.02 4.37 -0.25; Ru(s) -4.78 3.95 0.06"}}, "notes": ["Ru(EtCp)2* is taken as it lands from the gas, with no full bond from its Ru to the slab. A form with one may be much lower, and may be the one in which it lands on another face.", "Whatever has over nine atoms other than H is in a wider cell than the rest. Each energy is taken against its own cell's clean slab."], "doubts": ["Some of these results are doubtful; see the notes after them."], "notes_on_the_results": {"doubts": ["Ru(cyclo[C(CHCH3)CHCHCHCH])(EtCp)* has a ring that lies on the slab, and holds its Ru by only one carbon, so it's well on the way to splitting."]}, "run_times": ["a search for a fragment's poses with the learned potential PET-MAD (129 atoms): 1,584 s on 16 vCPUs (AMD EPYC).", "a search for a step's saddles with the learned potential PET-MAD (130 atoms): 1,087 s on 16 vCPUs (AMD EPYC).", "rev-vdW-DF2 search for a saddle and its ends in our DFT code, with the learned potential PET-MAD choosing the steps, 2 runs (130 atoms): 670 to 10,475 s each on 16 vCPUs (AMD EPYC, Intel Xeon).", "rev-vdW-DF2 relaxation of a slab in our DFT code (96 atoms): 107 s on 16 vCPUs (Intel Xeon).", "rev-vdW-DF2 single point on a slab in our DFT code, with a search for lower electronic states, 3 runs (96 to 130 atoms): 45 to 928 s each on 16 vCPUs (AMD EPYC, Intel Xeon).", "r²SCAN+rVV10 single point on a slab in our DFT code, with a search for lower electronic states, 2 runs (96 to 130 atoms): 422 to 1,025 s each on 16 vCPUs (Intel Xeon).", "optB88-vdW single point on a slab in our DFT code, with a search for lower electronic states, 2 runs (96 to 130 atoms): 58 to 90 s each on 16 vCPUs (AMD EPYC, Intel Xeon).", "RPBE single point on a slab in our DFT code, with a search for lower electronic states, 2 runs (96 to 130 atoms): 39 to 57 s each on 16 vCPUs (AMD EPYC).", "searches for saddles and their ends with a learned potential, and not DFT (130 atoms): 24 s on one shared H100.", "rev-vdW-DF2 force constants of an adsorbate by finite differences in our DFT code, 6 runs (130 atoms): 1,106 to 3,932 s each on 16 vCPUs (AMD EPYC, Intel Xeon)."]}